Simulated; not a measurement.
{"formula": "CuZnSi2O6", "space_group": "C2/c", "property": "band gap", "method": {"name": "HSE06, without phonons or spin–orbit coupling", "program": "dft", "known_error": "In our tests on nine magnetic oxides of copper, HSE06's gap was always wider than the measured one, by 1.4 eV on average."}, "notes": ["Excitations within a partly filled d shell can absorb light far below this gap.", "Coordinates of k are in the reciprocal axes of the conventional cell.", "The remaining notes are on the crystal's structure and ground state.", "r²SCAN can choose the wrong magnetic order, or give one to a crystal that really has none."], "caution": "The crystal's structure or ground state is in some doubt; see the notes after the results.", "values": {"band_gap_eV": 3.94, "gap_type": "indirect", "valence_top_at": "zone-boundary point k = (0, 1, 0)", "conduction_bottom_at": "zone-boundary point k = (0, 0, 0.5)", "least_direct_gap_eV": 4.04, "least_direct_gap_at": "zone-boundary point k = (0, 0, 0.5)", "sizes_of_the_largest_moments_within_atomic_spheres_μB": {"Cu": 0.78}}, "structure": {"cell": {"a": 9.854, "b": 9.294, "c": 5.238, "beta": 112.39}, "sites": [["Cu", "4e", 0, 0.104, 0.25], ["Zn", "4e", 0, 0.7636, 0.25], ["Si", "8f", 0.1994, 0.414, 0.2422], ["O", "8f", 0.1206, 0.0905, 0.6329], ["O", "8f", 0.1229, 0.2618, 0.1275], ["O", "8f", 0.1485, 0.4718, 0.4854]], "relaxed_in": "r²SCAN", "starting_structure": "a calculated one from the Materials Project"}, "ground_state": {"method": "r²SCAN", "program": "dft", "energy_above_hull_meV_per_atom": 56, "band_gap_eV": 1.21, "magnetic_order": "antiferromagnetic"}, "notes_on_the_results": {"notes": ["The remaining notes are on the crystal's structure and ground state.", "Another structure of this formula, one from the Materials Project in space group Pbca, lies 6 meV per atom below the crystal."]}, "run_times": {"this_property": ["HSE06 single point with band energies (20 atoms, 36 k-points, bands at 7 k-points, spin-polarised): 55 s on 16 vCPUs (AMD EPYC)."]}}